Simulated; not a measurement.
{"material": "HfRh on GaN(000-1)", "family": "contacts to nitride semiconductors", "design": {"semiconductor": "GaN", "face": "(000-1)", "contact": "HfRh"}, "name": "HfRh on GaN(000-1)", "semiconductor": "GaN", "semiconductor_face": "(000-1)", "contact": "HfRh", "contact_structure": "relaxed from COD 1522742", "contact_space_group": "Pm-3m", "spin": "none, so any magnetic order is left out", "terminating_element": null, "segregated_element": null, "method": "Periodic cells of alternating semiconductor and contact, each with two interfaces and its own orientation of the contact, which takes the strain. The learned potential PET-MAD chose each cell's endings and arrangement. Our DFT code then relaxed all but the semiconductor's middle in r²SCAN (PAW, 480 eV). A barrier joins r²SCAN's Fermi level to the bulk's HSE06 band edges through the electrostatic potential in that middle, with spin–orbit coupling in the valence edge. It is the named face's, and the interface energy is the mean of that face's and the opposite one's. The interface energy is against the bulk semiconductor and the strained contact, whose strain energy is the learned potential's, at the chemical potentials given, which are in the middle of any range that is left free, and against the pure element for any added atoms. That with no reservoir has each cell at the potentials that favour it least, of those that the two crystals allow. A relaxation has settled once its forces are under 0.12 eV/Å and the next step promises under 0.03 eV, or once they are under 0.35 eV/Å and two steps have gained under 0.03 eV.", "check_against_measurements": {"summary": "This method failed its comparison with measurements on such contacts. Against published electron barriers of 13 contacts on GaN and AlN, it was 1.16 eV off (root mean square), though studies of n-type and p-type layers differ by more than that among themselves. Within one study, the difference between two contacts was 1.00 eV off, which is worse than the 0.42 eV of predicting none. AlGaN₂, BN, most compounds and interface energies are unchecked. That comparison came before the search was made to favour stoichiometric faces, and a rerun of most of its cases was still worse than predicting none. The calculated gaps of GaN and AlN are 3.15 and 5.61 eV, against a measured 3.43 (Liu et al., MRS Proceedings) and 6.02 (Physical Review B 82, 075208, 2010). So these values are this method's, and aren't known to be a real contact's.", "properties": {}}, "notes": ["on this polar face the barrier is rough, as the potential's slope in the semiconductor's middle is followed in a straight line to the face", "every interface is clean and at 0 K; the search lets the outer 3 to 4 Å of each crystal mix, which for a reactive metal can take up most or all of the contact, as that may be only 11 Å thick", "the search is short and can miss the lowest arrangement, and the barriers have no image lowering or band bending", "the k-mesh is shifted to leave out the zone's centre, so states at a band's very edge aren't sampled; a negative barrier means that the Fermi level lies in the band, and its size is rough", "VASP supplied the band edges' small steps from the k-mesh to the true extrema, and the spin–orbit shift", "in choosing the cells, any more or less N than a stoichiometric face has was priced at whichever end of the semiconductor's range of chemical potentials favours it least", "the search could add or remove outer atoms, so the element that meets the contact needn't be the one that usually ends this face"], "caution": "Some of these results are doubtful; see the notes after them.", "electron_barrier_eV": 0.99, "hole_barrier_eV": 2.16, "hse06_band_gap_eV": 3.15, "interface_energy_J_per_m2": 1.03, "interface_energy_with_no_reservoir_J_per_m2": 1.8, "values_are": "means over the cells", "cells_without_a_result": 0, "barrier_standard_error_eV": 0.27, "barrier_standard_error_is": "from the 0.27 eV by which such a contact's cells usually scatter", "chemical_potentials_against_the_elements_eV": {"Ga": -0.65, "N": -0.65, "Hf": -0.87, "Rh": -0.87}, "cells": [{"contact_face": "(111)", "contact_strains_percent": [5.9, 5.9], "area_angstrom2": 61.6, "formula": "Ga57Hf24N62Rh21", "electron_barrier_eV": 0.99, "hole_barrier_eV": 2.16, "interface_energy_J_per_m2": 1.03, "rough_electron_barrier_at_the_opposite_face_eV": 1.7, "depth_of_the_deepest_atom_whose_bonding_differs_from_the_bulks_angstrom": 5.2, "k_mesh": [4, 4, 1], "largest_force_eV_per_angstrom": 0.095, "relaxation_settled": true, "thickest_mixed_layer_angstrom": 1.7, "contact_atoms": 45, "contact_atoms_over_3.6_angstrom_from_the_semiconductors": 21, "structure_from_the_learned_potential": {"lattice_angstrom": [[6.377, 5.523, 0.0], [-7.971, 2.761, 0.0], [-2.167, 1.849, 36.333]], "species": ["Rh", "Rh", "Rh", "Hf", "Hf", "Hf", "N", "Rh", "Rh", "Rh", "N", "Hf", "Hf", "N", "N", "N", "Hf", "Ga", "N", "Ga", "N", "N", "Ga", "Ga", "N", "N", "Ga", "N", "N", "Ga", "Ga", "Ga", "Ga", "Ga", "Ga", "Ga", "Ga", "Ga", "N", "N", "N", "N", "N", "N", "N", "Ga", "Ga", "Ga", "Ga", "Ga", "Ga", "Ga", "N", "N", "N", "N", "N", "N", "N", "Ga", "Ga", "Ga", "Ga", "Ga", "Ga", "Ga", "N", "N", "N", "N", "N", "N", "N", "Ga", "Ga", "Ga", "Ga", "Ga", "Ga", "Ga", "N", "N", "N", "N", "N", "N", "N", "Ga", "Ga", "Ga", "Ga", "Ga", "Ga", "Ga", "N", "N", "N", "N", "N", "N", "N", "Ga", "Ga", "Ga", "Ga", "Ga", "Ga", "Ga", "N", "N", "N", "N", "N", "N", "N", "Ga", "Ga", "Ga", "Ga", "Ga", "Ga", "Ga", "N", "N", "N", "N", "N", "N", "N", "Hf", "Ga", "Hf", "Hf", "N", "Rh", "Rh", "Rh", "Hf", "Hf", "Hf", "Rh", "Rh", "Rh", "Hf", "Hf", "Hf", "Rh", "Rh", "Rh", "Hf", "Hf", "Hf", "Rh", "Rh", "Rh", "Hf", "Hf", "Hf", "Rh", "Rh", "Rh", "Hf", "Hf", "Hf"], "cartesian_positions_angstrom": [[4.59, 5.217, -13.706], [-0.4, 4.702, -13.756], [-5.341, 3.693, -13.711], [2.118, 6.476, -12.615], [-0.108, 1.994, -12.526], [-3.466, 5.749, -12.062], [-2.142, 1.107, -12.122], [-0.928, 7.52, -12.298], [-2.55, 3.315, -12.041], [1.686, 3.764, -11.883], [0.788, 6.877, -11.15], [-0.529, 5.17, -10.998], [-5.494, 3.602, -10.87], [-4.923, 5.628, -10.55], [0.39, 1.26, -10.444], [-2.232, 6.626, -10.6], [4.915, 5.764, -10.395], [1.428, 6.542, -9.256], [3.149, 5.607, -9.132], [3.004, 3.547, -8.682], [-5.112, 2.951, -8.913], [-0.212, 5.44, -8.957], [-6.917, 3.88, -8.427], [-1.852, 6.399, -8.447], [6.109, 5.462, -7.673], [1.441, 2.851, -7.639], [-3.673, 3.528, -7.649], [-3.394, 5.528, -7.662], [-1.8, 2.78, -7.461], [-0.184, 4.012, -7.64], [-2.197, 0.8, -7.547], [-4.746, 2.763, -5.565], [-3.222, 5.579, -5.583], [-1.617, 2.77, -5.443], [-0.008, 5.454, -5.579], [-0.009, -0.02, -5.557], [1.609, 2.745, -5.582], [3.171, 5.559, -5.526], [-6.381, 3.665, -4.948], [3.162, 3.694, -4.908], [-3.168, 3.752, -4.832], [-1.604, 6.44, -4.925], [-1.552, 0.927, -4.828], [0.022, 3.612, -4.836], [1.557, 6.445, -4.877], [-6.377, 3.682, -2.917], [3.188, 3.682, -2.917], [-3.188, 3.682, -2.917], [-1.594, 6.443, -2.917], [-1.594, 0.92, -2.917], [0.0, 3.682, -2.917], [1.594, 6.443, -2.917], [-4.783, 2.761, -2.277], [-3.188, 5.522, -2.277], [-1.594, 2.761, -2.277], [0.0, 5.522, -2.277], [0.0, 0.0, -2.277], [1.594, 2.761, -2.277], [3.188, 5.522, -2.277], [-4.783, 2.761, -0.32], [-3.188, 5.522, -0.32], [-1.594, 2.761, -0.32], [0.0, 5.522, -0.32], [0.0, 0.0, -0.32], [1.594, 2.761, -0.32], [3.188, 5.522, -0.32], [-6.377, 3.682, 0.32], [3.188, 3.682, 0.32], [-3.188, 3.682, 0.32], [-1.594, 6.443, 0.32], [-1.594, 0.92, 0.32], [0.0, 3.682, 0.32], [1.594, 6.443, 0.32], [-6.377, 3.682, 2.277], [3.188, 3.682, 2.277], [-3.188, 3.682, 2.277], [-1.594, 6.443, 2.277], [-1.594, 0.92, 2.277], [0.0, 3.682, 2.277], [1.594, 6.443, 2.277], [-4.783, 2.761, 2.917], [-3.188, 5.522, 2.917], [-1.594, 2.761, 2.917], [0.0, 5.522, 2.917], [0.0, 0.0, 2.917], [1.594, 2.761, 2.917], [3.188, 5.522, 2.917], [-4.785, 2.772, 4.86], [-3.19, 5.526, 4.864], [-1.595, 2.773, 4.866], [-0.0, 5.528, 4.867], [0.016, -0.005, 4.869], [1.595, 2.755, 4.861], [3.182, 5.522, 4.864], [-6.367, 3.686, 5.545], [3.182, 3.674, 5.509], [-3.2, 3.688, 5.517], [-1.599, 6.436, 5.526], [-1.588, 0.919, 5.462], [0.012, 3.685, 5.505], [1.59, 6.461, 5.507], [-1.57, 0.911, 7.381], [0.028, 3.698, 7.445], [3.167, 3.657, 7.45], [1.584, 6.483, 7.449], [-3.224, 3.697, 7.465], [-1.608, 6.431, 7.482], [-6.345, 3.683, 7.509], [-1.596, 2.769, 7.976], [3.188, 5.523, 7.987], [-7.958, 2.767, 8.067], [0.017, 5.532, 8.104], [-3.224, 5.525, 8.154], [1.582, 2.763, 8.186], [-4.765, 2.757, 8.235], [-1.622, 2.679, 9.85], [3.269, 5.548, 9.868], [-0.032, 0.044, 10.0], [0.047, 5.543, 10.04], [-3.279, 5.529, 10.128], [1.558, 2.8, 10.162], [-4.707, 2.731, 10.263], [-1.607, 0.93, 10.58], [-1.597, 6.447, 10.547], [-0.119, 3.714, 10.708], [3.117, 3.797, 10.82], [-3.07, 3.68, 10.818], [1.691, 6.343, 10.801], [-6.379, 3.68, 10.822], [-1.477, 3.744, 12.34], [-1.666, 6.618, 12.443], [2.426, 5.151, 12.469], [-6.889, 3.605, 12.866], [-0.365, 2.243, 13.193], [0.194, 5.859, 13.99], [-1.987, 1.025, 13.805], [-4.858, 4.966, 14.072], [-4.25, 2.252, 14.644], [0.653, 3.296, 14.711], [-2.762, 6.823, 14.754], [2.645, 5.051, 15.612], [-2.106, 4.209, 15.657], [-6.817, 3.079, 15.74], [-4.784, 4.985, 16.567], [-1.575, 1.379, 16.328], [-0.002, 5.968, 16.552], [-4.213, 2.216, 17.327], [-2.718, 7.132, 17.366], [0.568, 3.218, 17.348], [2.756, 5.002, 18.316], [-2.103, 4.028, 18.23], [-6.942, 3.116, 18.349], [-4.809, 4.762, 19.218], [-1.603, 1.504, 18.952], [0.158, 5.75, 19.249], [-4.209, 2.109, 20.122], [-2.562, 6.586, 19.985], [0.593, 3.052, 20.037], [2.723, 4.645, 20.991], [-2.067, 3.913, 20.94], [-6.745, 2.802, 21.017], [-4.755, 4.948, 21.847], [-1.452, 0.984, 21.571], [0.051, 5.602, 21.939]]}, "structure_relaxed_in_r2scan": {"lattice_angstrom": [[6.377, 5.523, 0.0], [-7.971, 2.761, 0.0], [-2.044, 1.706, 36.307]], "species": ["Rh", "Rh", "Rh", "Hf", "Hf", "Hf", "N", "Rh", "Rh", "Rh", "N", "Hf", "Hf", "N", "N", "N", "Hf", "Ga", "N", "Ga", "N", "N", "Ga", "Ga", "N", "N", "Ga", "N", "N", "Ga", "Ga", "Ga", "Ga", "Ga", "Ga", "Ga", "Ga", "Ga", "N", "N", "N", "N", "N", "N", "N", "Ga", "Ga", "Ga", "Ga", "Ga", "Ga", "Ga", "N", "N", "N", "N", "N", "N", "N", "Ga", "Ga", "Ga", "Ga", "Ga", "Ga", "Ga", "N", "N", "N", "N", "N", "N", "N", "Ga", "Ga", "Ga", "Ga", "Ga", "Ga", "Ga", "N", "N", "N", "N", "N", "N", "N", "Ga", "Ga", "Ga", "Ga", "Ga", "Ga", "Ga", "N", "N", "N", "N", "N", "N", "N", "Ga", "Ga", "Ga", "Ga", "Ga", "Ga", "Ga", "N", "N", "N", "N", "N", "N", "N", "Ga", "Ga", "Ga", "Ga", "Ga", "Ga", "Ga", "N", "N", "N", "N", "N", "N", "N", "Hf", "Ga", "Hf", "Hf", "N", "Rh", "Rh", "Rh", "Hf", "Hf", "Hf", "Rh", "Rh", "Rh", "Hf", "Hf", "Hf", "Rh", "Rh", "Rh", "Hf", "Hf", "Hf", "Rh", "Rh", "Rh", "Hf", "Hf", "Hf", "Rh", "Rh", "Rh", "Hf", "Hf", "Hf"], "cartesian_positions_angstrom": [[4.496, 5.234, -13.619], [-0.434, 4.934, -13.772], [-5.381, 3.716, -13.742], [2.069, 6.581, -12.7], [-0.144, 2.087, -12.602], [-3.448, 5.768, -12.073], [-2.234, 1.181, -12.148], [-0.925, 7.571, -12.126], [-2.515, 3.358, -12.042], [1.686, 3.817, -11.913], [0.88, 6.867, -11.114], [-0.499, 5.189, -11.003], [-5.474, 3.634, -10.873], [-4.942, 5.66, -10.582], [0.386, 1.116, -10.769], [-2.258, 6.593, -10.573], [4.865, 5.765, -10.488], [1.438, 6.535, -9.23], [3.18, 5.602, -9.152], [3.019, 3.559, -8.678], [-5.121, 2.963, -8.937], [-0.2, 5.431, -8.982], [-6.764, 3.787, -8.212], [-1.851, 6.392, -8.473], [6.137, 5.452, -7.666], [1.452, 2.844, -7.644], [-3.652, 3.532, -7.646], [-3.387, 5.524, -7.672], [-1.788, 2.765, -7.479], [-0.186, 4.011, -7.64], [-2.172, 0.791, -7.573], [-4.742, 2.764, -5.573], [-3.221, 5.568, -5.581], [-1.618, 2.767, -5.443], [-0.003, 5.451, -5.592], [-0.013, -0.029, -5.517], [1.605, 2.757, -5.554], [3.17, 5.558, -5.547], [-6.382, 3.67, -4.935], [3.168, 3.695, -4.904], [-3.162, 3.748, -4.823], [-1.606, 6.431, -4.917], [-1.558, 0.924, -4.823], [0.019, 3.608, -4.824], [1.562, 6.445, -4.872], [-6.377, 3.682, -2.917], [3.188, 3.682, -2.917], [-3.188, 3.682, -2.917], [-1.594, 6.443, -2.917], [-1.594, 0.92, -2.917], [0.0, 3.682, -2.917], [1.594, 6.443, -2.917], [-4.783, 2.761, -2.277], [-3.188, 5.522, -2.277], [-1.594, 2.761, -2.277], [0.0, 5.522, -2.277], [0.0, 0.0, -2.277], [1.594, 2.761, -2.277], [3.188, 5.522, -2.277], [-4.783, 2.761, -0.32], [-3.188, 5.522, -0.32], [-1.594, 2.761, -0.32], [0.0, 5.522, -0.32], [0.0, 0.0, -0.32], [1.594, 2.761, -0.32], [3.188, 5.522, -0.32], [-6.377, 3.682, 0.32], [3.188, 3.682, 0.32], [-3.188, 3.682, 0.32], [-1.594, 6.443, 0.32], [-1.594, 0.92, 0.32], [0.0, 3.682, 0.32], [1.594, 6.443, 0.32], [-6.377, 3.682, 2.277], [3.188, 3.682, 2.277], [-3.188, 3.682, 2.277], [-1.594, 6.443, 2.277], [-1.594, 0.92, 2.277], [0.0, 3.682, 2.277], [1.594, 6.443, 2.277], [-4.783, 2.761, 2.917], [-3.188, 5.522, 2.917], [-1.594, 2.761, 2.917], [0.0, 5.522, 2.917], [0.0, 0.0, 2.917], [1.594, 2.761, 2.917], [3.188, 5.522, 2.917], [-4.791, 2.767, 4.861], [-3.197, 5.52, 4.867], [-1.6, 2.767, 4.869], [-0.008, 5.523, 4.869], [0.01, -0.011, 4.872], [1.587, 2.749, 4.863], [3.175, 5.517, 4.867], [-6.373, 3.68, 5.543], [3.174, 3.669, 5.504], [-3.205, 3.682, 5.517], [-1.606, 6.432, 5.528], [-1.593, 0.914, 5.463], [0.004, 3.682, 5.507], [1.581, 6.456, 5.503], [-1.582, 0.906, 7.388], [0.014, 3.689, 7.455], [3.154, 3.646, 7.45], [1.567, 6.474, 7.45], [-3.235, 3.685, 7.471], [-1.617, 6.421, 7.49], [-6.359, 3.676, 7.515], [-1.608, 2.761, 7.986], [3.174, 5.514, 7.967], [-7.971, 2.759, 8.069], [0.005, 5.524, 8.107], [-3.235, 5.514, 8.144], [1.57, 2.755, 8.183], [-4.78, 2.748, 8.229], [-1.64, 2.662, 9.873], [3.237, 5.535, 9.853], [-0.052, 0.028, 10.011], [0.035, 5.53, 10.063], [-3.297, 5.512, 10.126], [1.538, 2.794, 10.18], [-4.723, 2.711, 10.278], [-1.637, 0.904, 10.583], [-1.619, 6.433, 10.555], [-0.145, 3.699, 10.706], [3.109, 3.789, 10.792], [-3.087, 3.668, 10.815], [1.682, 6.326, 10.808], [-6.398, 3.663, 10.822], [-1.496, 3.775, 12.356], [-1.784, 6.64, 12.438], [2.586, 5.164, 12.495], [-6.905, 3.608, 12.86], [-0.318, 2.304, 13.176], [0.216, 5.912, 13.96], [-1.908, 1.081, 13.831], [-4.829, 5.029, 14.019], [-4.236, 2.275, 14.609], [0.738, 3.333, 14.663], [-2.712, 6.84, 14.786], [2.675, 5.097, 15.555], [-2.127, 4.086, 15.626], [-6.701, 3.099, 15.683], [-4.715, 4.992, 16.523], [-1.56, 1.43, 16.334], [0.01, 5.944, 16.501], [-4.214, 2.188, 17.362], [-2.718, 7.313, 17.389], [0.693, 3.213, 17.34], [2.768, 5.017, 18.275], [-2.07, 4.015, 18.2], [-6.865, 3.107, 18.269], [-4.718, 4.758, 19.183], [-1.619, 1.518, 19.031], [0.223, 5.731, 19.193], [-4.204, 2.12, 20.183], [-2.515, 6.625, 19.918], [0.627, 3.013, 20.016], [2.814, 4.655, 20.921], [-2.027, 3.985, 20.873], [-6.786, 2.898, 20.882], [-4.687, 5.008, 21.818], [-1.46, 1.009, 21.657], [0.108, 5.566, 21.906]]}}], "notes_on_the_results": {"notes": ["in cell 1 the two interfaces together hold much more N than the semiconductor's formula gives, as the search could add and remove atoms; a real contact with less N to draw on could have another barrier", "in its cell the two crystals have mixed, so the interface isn't abrupt: the barrier there is that of the mixed layer found, and not of the contact's own crystal and face, and the interface energy includes the heat of that reaction, as far as this thin cell and short search let it go", "the search could add or remove atoms at the chemical potentials given, as if from a reservoir, and the interface energy includes what that gained; had the two crystals been their only source, with pure elements left over, the same cells would give 1.80 J/m², or less if those elements reacted in turn"]}, "run_times": ["structure search with the learned potential PET-MAD (164 atoms): 1,107 s on 16 vCPUs (AMD EPYC).", "r²SCAN relaxation in our DFT code (164 atoms): 452 s on 16 vCPUs (Intel Xeon).", "r²SCAN single point in our DFT code (164 atoms): 4,933 s on 16 vCPUs (Intel Xeon)."]}